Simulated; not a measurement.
{"guest": "Cu", "face": "MnP-type RhSi(011)", "about": "Cu in place of Rh, from the face inwards. That bears on whether it gathers at the face of a growing film of RhSi, or is buried in it. The face was cut from the crystal with a = 5.57, b = 3.11, c = 6.39 Å, with Si outermost.", "method": "Plane-wave PAW DFT in VASP 6.6.1, with its usual datasets at 450 eV. rev-vdW-DF2 made the structures, from the proposals of the learned potential PET-MAD. RPBE, BEEF-vdW and r²SCAN+rVV10 are single points on those, with all lengths scaled to each one's own lattice. The face is an ideal one, in a small cell with no other defect, and energies are electronic unless they say otherwise. The slab is Rh32Si32, 9.8 Å thick with its lowest 20 atoms held, in a cell of 0.79 nm² by 23.6 Å. Its k-mesh is 3×3 for structures and 4×4 shifted for energies, which are extrapolated from a Gaussian smearing of 0.2 eV, and have a dipole correction. The slab's runs have no spin, and each state was tested for a magnet from one start in rev-vdW-DF2. Against rev-vdW-DF2's, lengths are +0.8% in RPBE, +0.5% in BEEF-vdW, -0.5% in r²SCAN+rVV10. The guest is counted from solid Cu, and the atom that it replaces from solid Rh, which needn't be in equilibrium with this compound.", "search": "One Rh atom was replaced in each of 3 of its planes. At each site, PET-MAD relaxed 32 starts up to 1.5 Å off the site, and DFT the lowest one or two that stayed within 2.4 Å of it and left the other atoms on theirs. Any structure in which whole planes of the film had slid was set aside, even if lower, since these values are for the unfaulted film. The guest may be lower between the atoms, on top of the face, or where a neighbour has filled the site, none of which is sought here, and nor is any barrier.", "known_errors": ["Our check against measurements, mostly quoted ones, had only lone atoms in pure metals, with no halogen and only two on a lattice site. It added the interstitials' zero-point energies. For the deepest H's energy against the enthalpy of solution in the bulk, in 14 cases (H), rev-vdW-DF2 was off by a mean 0.11 eV (24% of their mean size), and by 21% in the changes between them, which met our mark. The first figure is 42% in RPBE, 52% in BEEF-vdW and 23% in r²SCAN+rVV10. For the face's state against the deepest, beside the enthalpy of segregation, in 15 cases (C, S, Si and H), rev-vdW-DF2 was off by a mean 0.29 eV (23% of their mean size), and by 56% in the changes between them, which missed our mark. The first figure is 25% in RPBE, 25% in BEEF-vdW and 30% in r²SCAN+rVV10. Those on a lattice site were off by 0.70 eV (50%) and 0.75 eV (79%), against measurements that we had marked beforehand as weak.", "In random samples, the differences between a case's states and tops moved by a mean 0.01 eV (1% of their mean size) and at most 0.10 eV, in 174 cases, with two more k-points each way in rev-vdW-DF2. Lone atoms' formation energies then moved by a mean 0.01 eV (1% of their mean size) and at most 0.14 eV, in 171 cases. The Bader charges' grid wasn't tested.", "Our DFT code, a second code with its own datasets, differed on the energies between states and tops by a mean 0.02 eV (1% of their mean size) and at most 0.14 eV, in 122 cases, and in r²SCAN+rVV10 by a mean 0.02 eV (1% of their mean size) and at most 0.15 eV, in 122 cases. It didn't repeat the formation energies.", "On lattice sites, a larger slab moved those differences in rev-vdW-DF2 by a mean 0.11 eV (13% of their mean size) and at most 0.53 eV, in 18 cases, and the formation energies by a mean 0.09 eV (5% of their mean size) and at most 0.59 eV, in 20 cases.", "Between the atoms, a larger slab moved those differences in rev-vdW-DF2 by a mean 0.08 eV (4% of their mean size) and at most 0.37 eV, in 9 cases, and the formation energies by a mean 0.05 eV (4% of their mean size) and at most 0.20 eV, in 9 cases.", "With three times the starts, on the same potential, 1 of 119 states and 1 of 15 tops were new or over 0.05 eV lower."], "sites": [{"site_under_the_outermost_atoms_Å": 0.5, "the_guest_lies": "in the site", "formation_energy_eV": {"rev-vdW-DF2": 1.18, "RPBE": 1.27, "BEEF-vdW": 1.27, "r²SCAN+rVV10": 1.32, "range": "0.14 eV, 11% of their mean size", "signs": "agree"}, "energy_over_that_at_3.3_Å_eV": {"rev-vdW-DF2": -0.27, "RPBE": -0.2, "BEEF-vdW": -0.26, "r²SCAN+rVV10": -0.26, "range": "0.07 eV, 28% of their mean size", "signs": "agree"}, "in_rev-vdW-DF2": {"move_off_the_site_Å": 0.06, "height_over_the_clean_face's_outermost_atoms_Å": -0.53, "nearest_neighbours_Å": {"Si": [2.36, 2.42, 2.46, 2.48, 2.51], "Rh": [2.75, 2.82]}, "bader_charge_e": -0.06, "largest_move_of_a_film_atom_Å": 0.14, "it_and_its_neighbours_Å": "Cu 0.00 0.00 -0.53; Si -0.15 2.19 -1.40; Si -2.28 -0.57 0.06; Si -0.20 -1.29 -2.61; Si 1.02 -2.20 0.01; Si 2.31 -0.50 -1.38; Rh -1.17 -2.48 -0.76; Rh 2.18 1.78 -0.73"}}, {"site_under_the_outermost_atoms_Å": 0.8, "the_guest_lies": "in the site", "formation_energy_eV": {"rev-vdW-DF2": 1.15, "RPBE": 1.22, "BEEF-vdW": 1.23, "r²SCAN+rVV10": 1.26, "range": "0.11 eV, 9% of their mean size", "signs": "agree"}, "energy_over_that_at_3.3_Å_eV": {"rev-vdW-DF2": -0.31, "RPBE": -0.25, "BEEF-vdW": -0.31, "r²SCAN+rVV10": -0.32, "range": "0.07 eV, 24% of their mean size", "signs": "agree"}, "in_rev-vdW-DF2": {"move_off_the_site_Å": 0.12, "height_over_the_clean_face's_outermost_atoms_Å": -0.71, "nearest_neighbours_Å": {"Si": [2.37, 2.43, 2.46, 2.49, 2.6], "Rh": [2.74, 2.8]}, "bader_charge_e": -0.01, "largest_move_of_a_film_atom_Å": 0.16, "it_and_its_neighbours_Å": "Cu 0.00 0.00 -0.71; Si 2.24 0.44 -1.38; Si -0.96 2.13 -1.39; Si -2.29 0.51 0.05; Si 0.09 -2.37 0.07; Si -1.11 -1.40 -2.59; Rh -2.09 -1.75 -0.49; Rh 1.25 2.50 -0.49"}}, {"site_under_the_outermost_atoms_Å": 3.3, "the_guest_lies": "in the site", "formation_energy_eV": {"rev-vdW-DF2": 1.46, "RPBE": 1.47, "BEEF-vdW": 1.53, "r²SCAN+rVV10": 1.58, "range": "0.12 eV, 8% of their mean size", "signs": "agree"}, "in_rev-vdW-DF2": {"move_off_the_site_Å": 0.07, "height_over_the_clean_face's_outermost_atoms_Å": -3.25, "nearest_neighbours_Å": {"Si": [2.46, 2.46, 2.5, 2.51, 2.54, 2.58], "Rh": [2.77, 2.8, 2.83, 2.93]}, "bader_charge_e": -0.01, "largest_move_of_a_film_atom_Å": 0.13, "it_and_its_neighbours_Å": "Cu 0.00 0.00 -3.25; Si -0.04 2.34 -2.50; Si 1.22 0.41 -5.34; Si -2.24 -0.44 -4.25; Si 2.35 -0.46 -2.49; Si 1.04 -2.10 -4.23; Si -0.98 -1.38 -1.30; Rh -1.21 -2.48 -3.49; Rh 2.14 1.78 -3.49; Rh -1.03 0.94 -0.79; Rh -2.27 1.84 -3.49"}}], "run_times": ["rev-vdW-DF2 single points on a crystal at several volumes in VASP, 3 runs (1 to 8 atoms): 361 to 872 s each on 16 vCPUs (AMD EPYC).", "RPBE single points on a crystal at several volumes in VASP, 3 runs (1 to 8 atoms): 24 to 295 s each on 16 vCPUs (AMD EPYC, Intel Xeon).", "BEEF-vdW single points on a crystal at several volumes in VASP, 3 runs (1 to 8 atoms): 242 to 846 s each on 16 vCPUs (AMD EPYC, Intel Xeon).", "r²SCAN+rVV10 single points on a crystal at several volumes in VASP, 3 runs (1 to 8 atoms): 81 to 819 s each on 16 vCPUs (AMD EPYC).", "a search with the learned potential PET-MAD, 4 runs (64 atoms): 43 to 62 s each on 16 vCPUs (AMD EPYC).", "rev-vdW-DF2 relaxation of a slab in VASP, with the learned potential PET-MAD choosing the steps, 5 runs (64 atoms): 979 to 1,117 s each on 16 vCPUs (AMD EPYC, Intel Xeon).", "rev-vdW-DF2 single point on a slab in VASP, with Bader's charges by critic2, 4 runs (64 atoms): 662 to 1,052 s each on 16 vCPUs (AMD EPYC, Intel Xeon).", "RPBE, BEEF-vdW and r²SCAN+rVV10 single points on a slab in VASP, 4 runs (64 atoms): 2,109 to 3,083 s each on 16 vCPUs (AMD EPYC).", "rev-vdW-DF2 test for spin in VASP, 4 runs (64 atoms): 1,634 to 2,936 s each on 16 vCPUs (AMD EPYC)."]}